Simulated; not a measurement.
{"formula": "Sn2P5O15", "space_group": "Pc", "property": "orbital make-up of the electronic states", "method": {"name": "r²SCAN, with Löwdin's projections of the states", "program": "our DFT code", "known_error": "In our tests on 61 crystals, our DFT code and VASP agreed within 0.05 eV on a centre and 1 point on a share nine times in ten, but another choice of orbitals often changes a share by 10 to 60% of itself, and typically moves a centre by 0.1 eV, or by 0.3 for an early metal's d and 0.7 for a metal's p."}, "notes": ["Our DFT code projects the states on free atoms' orbitals, made orthogonal by Löwdin's method, and our own script averages over energy, so counts and shares are approximate.", "A shell's centre is the mean energy of the middle 80% of its filled states, over all its element's atoms, and its marks are the means around their 10% and 90% points. Its count includes its share of the bonds, so a formally empty shell has one too.", "Energies are from the valence-band top, and states are counted down to −12 eV, or −17 for Sn 5s. A shell may have gaps between its marks, so its centre is a mean and needn't be a level. Weight in a distant band can pull a mark far out, and the centre too.", "The shares of the highest filled and the lowest empty state are means over any states that are degenerate with them. Those within 0.3 eV can differ, since a flatter band nearby can outweigh that state.", "The rest of the states lies in shells that aren't named, such as most elements' outer s, or in no orbital, as between the atoms.", "These states are calculated without spin–orbit coupling, which would split Sn 5p.", "The remaining notes are on the crystal's structure and ground state.", "r²SCAN can choose the wrong magnetic order, or give one to a crystal that really has none."], "caution": "Some of these results are doubtful; see the notes after them.", "values": {"filled_shells": {"Sn 5s": {"electrons_per_atom": 1.5, "centre_eV": -4.08, "lower_mark_eV": -9.7, "upper_mark_eV": -0.1}, "Sn 5p": {"electrons_per_atom": 1.0, "centre_eV": -5.33, "lower_mark_eV": -8.2, "upper_mark_eV": -0.7}, "P 3p": {"electrons_per_atom": 1.0, "centre_eV": -7.14, "lower_mark_eV": -10.6, "upper_mark_eV": -3.7}, "O 2p": {"electrons_per_atom": 4.8, "centre_eV": -4.73, "lower_mark_eV": -8.4, "upper_mark_eV": -2.6}}, "shares_within_0.3_eV_of_the_valence_band_top_percent": {"Sn 5s": 44, "O 2p": 33, "Sn 5p": 11, "P 3p": 3, "the rest": 9}, "shares_within_0.3_eV_of_the_conduction_band_bottom_percent": {"Sn 5s": 52, "O 2p": 26, "Sn 5p": 8, "P 3p": 4, "the rest": 12}, "shares_of_the_highest_filled_state_percent": {"Sn 5s": 44, "O 2p": 35, "Sn 5p": 10, "P 3p": 2, "the rest": 9}, "shares_of_the_lowest_empty_state_percent": {"Sn 5s": 51, "O 2p": 27, "Sn 5p": 7, "P 3p": 2, "the rest": 13}}, "structure": {"cell": {"a": 5.369, "b": 9.286, "c": 13.532, "beta": 113.55}, "sites": [["Sn", "2a", 0, 0.2095, 0], ["Sn", "2a", 0.067, 0.2133, 0.3436], ["P", "2a", 0.0349, 0.4883, 0.174], ["P", "2a", 0.3449, 0.2993, 0.8379], ["P", "2a", 0.5424, 0.032, 0.7795], ["P", "2a", 0.6292, 0.0226, 0.5793], ["P", "2a", 0.7337, 0.3066, 0.5019], ["O", "2a", 0.1215, 0.4041, 0.0988], ["O", "2a", 0.1187, 0.3034, 0.8758], ["O", "2a", 0.2907, 0.4131, 0.7437], ["O", "2a", 0.3218, 0.1521, 0.7737], ["O", "2a", 0.3408, 0.0117, 0.5013], ["O", "2a", 0.4135, 0.1106, 0.2507], ["O", "2a", 0.4395, 0.3291, 0.4343], ["O", "2a", 0.6501, 0.0878, 0.6919], ["O", "2a", 0.6289, 0.3228, 0.9198], ["O", "2a", 0.7898, 0.1467, 0.5486], ["O", "2a", 0.7773, 0.048, 0.8871], ["O", "2a", 0.8025, 0.1109, 0.0991], ["O", "2a", 0.8039, 0.3989, 0.6094], ["O", "2a", 0.9371, 0.3354, 0.4555], ["O", "2a", 0.9355, 0.4106, 0.2471]], "relaxed_in": "r²SCAN", "starting_structure": "a calculated one from the Materials Project"}, "ground_state": {"method": "r²SCAN", "program": "our DFT code", "energy_above_hull_meV_per_atom": 67, "magnetic_order": "antiferromagnetic"}, "notes_on_the_results": {"notes": ["What a shell has below the lowest energy that is counted, as in the 2s bands of N, O and F, is left out, so its count can be short. That limit may run through a band here, so the marks and centres of P 3p may depend on it.", "The remaining notes are on the crystal's structure and ground state.", "Where a spin is spread over several atoms, as here, the gap in r²SCAN was typically about half of HSE06's in our tests.", "By the formula's charges, its Sn has a partly filled s shell, so in the real crystal those ions may split into two valences, and have no moments. In our tests the lowest forms of BaBiO₃, SrBiO₃ and BiO₂ had two Bi sites and no moments."]}, "run_times": {"this_property": ["Our DFT code, r²SCAN single point with density of states (44 atoms, 45 k-points, 330-point k-mesh for the density of states, spin-polarised): 21 min on 16 vCPUs (AMD EPYC)."]}}